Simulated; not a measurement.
{"formula": "BaLa2Mn3O9", "space_group": "P-3c1", "property": "plasma frequency and Fermi velocity", "method": {"name": "r²SCAN+U (U = 1.7 eV on Mn)", "program": "The DFT code and BoltzTraP2 26.3.1", "known_error": "In our tests on 28 metals, its plasma frequencies missed the measured ones by 13% in the median and were mostly too high, most of all in the magnets Fe and FeSn, at 1.7 and 2.6 times the measured."}, "notes": ["BoltzTraP2 interpolated the bands from 449 irreducible k-points. The sums over the Fermi surface are at 300 K, without spin–orbit coupling. The plasma frequency is Drude's, unscreened. All electrons are taken to have one mean free path λ, which isn't calculated. Correlations that make electrons heavier are left out.", "These figures depend on the U, and this method can leave a real Mott insulator metallic.", "These are the figures of the magnetic order that is given, and can change much with that order.", "The remaining notes are on the crystal's structure and ground state.", "r²SCAN+U can choose the wrong magnetic order, or give one to a crystal that really has none."], "caution": "The crystal's structure or ground state is in some doubt; see the notes after the results.", "values": {"plasma_frequency_eV": 2.48, "rms_fermi_velocity_1e5_m_per_s": 6.97, "resistivity_times_mean_free_path_1e-16_ohm_m2": 58.2, "lowest_plasma_frequency_eV": 2.14, "highest_plasma_frequency_eV": 2.63, "resistivity_times_mean_free_path_along_best_axis_1e-16_ohm_m2": 52.1, "resistivity_times_mean_free_path_along_worst_axis_1e-16_ohm_m2": 76.1, "spin_polarisation_of_current_percent": 100}, "structure": {"cell": {"a": 5.554, "c": 13.479}, "sites": [["Ba", "2a", 0, 0, 0.25], ["La", "4d", "1/3", "2/3", 0.083], ["Mn", "2b", 0, 0, 0], ["Mn", "4d", "1/3", "2/3", 0.3329], ["O", "6f", 0.4821, 0, 0.25], ["O", "12g", 0.1225, 0.3401, 0.9226]], "relaxed_in": "r²SCAN+U (U = 1.7 eV on Mn)", "starting_structure": "a calculated one from the Alexandria database"}, "ground_state": {"method": "r²SCAN+U", "program": "dft", "energy_above_hull_meV_per_atom": 3, "magnetic_order": "ferromagnetic", "kind_of_order_is_decided_in_this_method": false}, "notes_on_the_results": {"notes": ["The plasma frequency is 2.63 eV in the ab plane and 2.14 along c, with a root mean square of 2.48.", "The resistivity times λ is 52.1 × 10⁻¹⁶ Ω m² in the ab plane and 76.1 along c, with a harmonic mean of 58.2.", "The mean plasma frequency is 2.48 eV for the majority spin and 0.00 eV for the minority spin, which add in squares. In these sums the two spins have 0.06 and 0.00 states per eV and atom. With one relaxation time, the current's spin polarisation is 100%, in favour of the majority spin.", "The remaining notes are on the crystal's structure and ground state.", "The Mn ions lie on a symmetry axis and, by a rough count from the net moment, may have their d level partly filled, and no run started from a Jahn–Teller distortion that alternates from ion to ion. So r²SCAN+U could have missed a gap that needs such a distortion, or an order of the orbitals or charges.", "The crystal comes out as a metal with its U, which suits insulators: a U favours moments, and an order of charges or orbitals that would open a gap can be missed."]}, "run_times": {"this_property": ["r²SCAN+U single point with band energies, 8 runs (30 atoms, 243 k-points, spin-polarised): from 48 s (bands at 69 k-points) to 2.8 min (bands at 320 k-points) on 16 vCPUs, summing to 14 min.", "BoltzTraP2, band interpolation and Boltzmann transport, 4 runs (30 atoms): from 4 s (5 bands, 31 irreducible k-points) to 4 s (6 bands, 449 irreducible k-points) on 4 vCPUs (AMD EPYC), summing to 16 s.", "Together these used 3.7 vCPU-hours."]}}